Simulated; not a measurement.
{"formula": "MgIrPtB", "space_group": "Amm2", "property": "orbital make-up of the electronic states", "method": {"name": "r²SCAN, with Löwdin's projections of the states", "program": "our DFT code", "known_error": "In our tests on 61 crystals, our DFT code and VASP agreed within 0.05 eV on a centre and 1 point on a share nine times in ten, but another choice of orbitals often changes a share by 10 to 60% of itself, and typically moves a centre by 0.1 eV, or by 0.3 for an early metal's d and 0.7 for a metal's p."}, "notes": ["Our DFT code projects the states on free atoms' orbitals, made orthogonal by Löwdin's method, and our own script averages over energy, so counts and shares are approximate.", "A shell's centre is the mean energy of the middle 80% of its filled states, over all its element's atoms, and its marks are the means around their 10% and 90% points. Its count includes its share of the bonds, so a formally empty shell has one too.", "Energies are from the Fermi level, and states are counted down to −12 eV, or −17 for B 2p. A shell may have gaps between its marks, so its centre is a mean and needn't be a level. Weight in a distant band can pull a mark far out, and the centre too.", "Densities of states are of both spins, and are converged to about 5%, except beside narrow peaks and in dips. Those at the Fermi level are averaged over about 0.1 eV, so beside a steep edge they take in its tail.", "The rest of the states lies in shells that aren't named, such as most elements' outer s, or in no orbital, as between the atoms. Most metals' empty p shells aren't projected on, so their neighbours' counts and shares take in part of that weight.", "These states are calculated without spin–orbit coupling, which would split Ir 5d and Pt 5d."], "values": {"filled_shells": {"Ir 5d": {"electrons_per_atom": 8.0, "centre_eV": -3.7, "lower_mark_eV": -7.2, "upper_mark_eV": -1.3}, "Pt 5d": {"electrons_per_atom": 9.0, "centre_eV": -3.54, "lower_mark_eV": -5.9, "upper_mark_eV": -1.5}, "B 2p": {"electrons_per_atom": 2.5, "centre_eV": -5.18, "lower_mark_eV": -8.3, "upper_mark_eV": -1.4}}, "states_at_the_fermi_level_per_eV_per_atom": 0.21, "mean_states_per_eV_per_atom_in_ranges_from_the_fermi_level": {"−1.5 to 0 eV": 0.47, "−0.3 to 0 eV": 0.23, "0 to 0.3 eV": 0.19, "0 to 1.5 eV": 0.21}, "shares_at_the_fermi_level_percent": {"Ir 5d": 24, "Pt 5d": 23, "B 2p": 18, "the rest": 35}, "states_at_the_fermi_level_per_eV_per_atom_of_its_element": {"Ir 5d": 0.2, "Pt 5d": 0.19, "B 2p": 0.16}}, "structure": {"cell": {"a": 2.831, "b": 2.843, "c": 13.071}, "sites": [["Mg", "2a", 0, 0, 0], ["Ir", "2b", 0.5, 0, 0.3438], ["Pt", "2b", 0.5, 0, 0.6477], ["B", "2a", 0, 0, 0.7783]], "relaxed_in": "r²SCAN", "starting_structure": "a calculated one from the Alexandria database"}, "ground_state": {"method": "r²SCAN", "program": "our DFT code", "energy_above_hull_meV_per_atom": 75, "magnetic_order": "none"}, "notes_on_the_results": {"notes": ["Within 1.5 eV of the Fermi level the density of states, per eV and atom and averaged over about 0.1 eV, is highest (0.84) at −1.30 eV. Within 1.5 eV of the Fermi level it is lowest (0.17) at +0.65 eV."]}, "run_times": {"this_property": ["Our DFT code, r²SCAN single point with density of states (4 atoms, 13×13×13 k-mesh, 13,248-point k-mesh for the density of states): 30 s on 16 vCPUs (AMD EPYC)."]}}